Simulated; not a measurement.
{"material": "amorphous Sn₆₉In₂₃Al₈ oxide", "family": "amorphous oxide semiconductors", "design": {"base": "Sn", "second": "Al", "second_percent": 8, "third": "In", "third_percent": 23, "fourth": null, "fourth_percent": 0}, "nominal_atomic_percent": {"Al": 2.81, "In": 8.08, "O": 64.85, "Sn": 24.25}, "method": "One cell of this glass, which learned potentials quenched from the melt and DFT then relaxed. One cell's values scatter about the glass's. Springs kept the hot anions from pairing. So fast a quench leaves more disorder than a real glass has, and the composition may really crystallise or unmix. VASP then calculated the cells in r²SCAN+rVV10 at one k-point, without spin. A cell counts as relaxed if no force is over 0.15 eV/Å. A learned potential proposes how the ions follow a strain or a field, and directions in which it slides are pinned. That can leave one cell's modulus a fifth too high. The moduli are Voigt's averages, an upper bound. Neighbours are counted within 1.32 times the cation's usual distance to its three nearest anions, and their means are over the cations. The mean bond length averages each kind of bond's median. The formation energy is from the elements' crystals and molecules, whose runs had their own cutoff and k-meshes, with no correction. The electrons' responses are plain r²SCAN's. ε∞ is from our DFT code, by perturbation theory on a 3×3×3 mesh, with the cells as VASP had relaxed them. The ions' part of κ is VASP's, with Born charges from a finite field at one k-point. The spectrum is VASP's, of independent electrons on a 3×3×3 mesh, with the empty bands raised by HSE06's shift. Tauc's line is fitted where α is 30,000 to 200,000 per cm, and no gap is given where it ends well below the cells' lowest transitions. The index is at 633 nm, from our DFT code's ε∞, with that spectrum's dispersion.", "check_against_measurements": {"summary": "Against measurements on dense films and bulk glasses of oxides and oxynitrides, this method's mean error, and its root-mean-square error in a change, were: density 1% low and 5% (45 cases); Young's modulus 18% low and 21% (29 cases); index 1% high and 3% (34 cases); dielectric constant κ 3% low and 37% (76 cases); Tauc gap 13% low and 23% (31 cases, and 1 with no value). Over amorphous materials of all sorts, they were 1% high and 2% for 50 bond lengths, and 1% high and 13% for 53 coordination numbers. No formation energy or thermal conductivity was compared. Those cases had ε∞ from VASP's finite field at one k-point, so the index and κ with our DFT code's ε∞ haven't been compared with measurements.", "properties": {"density": {"bar": "met", "least_change_taken_as_resolved": "12%"}, "Young's modulus": {"bar": "missed, with an error in a change of 21% (23% among films), against a bar of 11% and 64% for predicting no change", "least_change_taken_as_resolved": "26%"}, "refractive index": {"bar": "missed, with an error in a change of 4.1% among films, against a bar of 3.5% and 19% for predicting no change", "least_change_taken_as_resolved": "7%"}, "dielectric constant κ": {"bar": "missed, with an error in a change of 37% (45% among films), against a bar of 15% and 90% for predicting no change", "least_change_taken_as_resolved": "57%"}, "mean bond length": {"bar": "missed, with an error in a change of 2.7% among films, against a bar of 2% and 22% for predicting no change", "least_change_taken_as_resolved": "4%"}, "mean coordination number": {"bar": "missed, with an error in a change of 13% (15% among films), against a bar of 10% and 69% for predicting no change", "least_change_taken_as_resolved": "17%"}}}, "atoms_in_the_cell": {"Al": 3, "In": 9, "O": 66, "Sn": 24}, "density_g_per_cm3": 6.44, "youngs_modulus_gpa": 125.573, "mean_coordination": 5.639, "mean_bond_length_angstrom": 2.06, "formation_energy_ev_per_atom": -1.861, "static_dielectric_constant": 15.47, "refractive_index": 2.119, "bulk_modulus_gpa": 112.481, "shear_modulus_gpa": 47.785, "electronic_dielectric_constant": 4.254, "hse06_gap_between_levels_at_gamma_ev": 2.194, "failures": [], "structure_from_the_learned_potential": {"cubic_cell_side_angstrom": 10.887, "positions_angstrom": {"Al": [[0.105, 1.954, 6.936], [0.34, 10.467, 0.209], [1.644, 4.025, 7.666]], "In": [[7.989, 10.173, 4.991], [6.757, 9.809, 10.105], [0.017, 6.714, 6.976], [9.811, 5.241, 1.54], [8.108, 4.655, 9.604], [2.035, 6.922, 4.235], [5.111, 1.386, 4.059], [4.787, 3.634, 9.412], [10.094, 8.581, 2.823]], "O": [[6.765, 2.512, 3.096], [1.218, 2.523, 3.249], [6.976, 3.127, 8.093], [1.312, 8.305, 3.01], [8.749, 9.716, 6.933], [7.764, 5.25, 2.394], [9.083, 7.009, 5.809], [0.75, 5.854, 5.341], [4.969, 4.868, 7.665], [5.1, 2.664, 0.463], [0.794, 5.453, 8.426], [9.856, 4.027, 3.487], [3.755, 6.091, 5.059], [8.179, 4.233, 5.36], [9.776, 1.039, 7.815], [10.727, 9.758, 9.512], [7.328, 10.524, 1.153], [3.892, 2.904, 3.115], [7.77, 0.778, 9.826], [4.7, 10.277, 10.018], [4.73, 7.639, 7.279], [9.972, 10.121, 4.213], [3.206, 8.438, 1.055], [2.094, 4.885, 3.433], [6.27, 10.581, 3.826], [1.016, 0.399, 6.724], [4.062, 0.475, 5.89], [10.071, 9.102, 0.816], [9.591, 3.334, 9.299], [2.136, 10.599, 10.593], [4.049, 7.087, 9.993], [9.689, 7.707, 8.334], [2.272, 2.312, 0.351], [9.983, 6.573, 3.147], [6.451, 10.806, 7.84], [7.974, 8.326, 3.39], [6.691, 8.691, 5.815], [8.947, 6.23, 10.713], [0.911, 10.714, 1.899], [6.067, 8.168, 0.734], [2.839, 4.369, 9.081], [0.855, 8.677, 6.526], [5.328, 3.181, 5.424], [3.069, 5.316, 0.814], [10.348, 1.137, 0.132], [7.713, 1.346, 5.678], [4.068, 1.722, 9.063], [6.932, 8.118, 8.976], [7.414, 5.877, 7.826], [9.214, 1.363, 2.678], [1.216, 2.405, 8.401], [0.471, 3.974, 0.815], [3.317, 8.644, 4.898], [6.427, 6.053, 5.136], [7.921, 3.27, 0.593], [0.563, 6.533, 0.501], [10.371, 1.894, 5.108], [3.118, 9.829, 7.935], [2.002, 10.85, 4.169], [6.066, 5.167, 10.241], [1.55, 7.789, 9.381], [4.084, 0.162, 2.032], [0.035, 3.708, 6.661], [5.063, 5.275, 2.374], [5.004, 7.935, 3.155], [2.386, 3.652, 5.988]], "Sn": [[2.29, 3.638, 1.857], [4.551, 6.868, 1.277], [8.52, 2.611, 4.207], [7.918, 7.861, 7.218], [4.561, 0.298, 7.814], [6.439, 9.177, 2.42], [10.312, 7.712, 10.245], [6.332, 3.923, 1.696], [8.415, 1.329, 0.785], [3.8, 1.022, 0.166], [10.592, 9.974, 7.585], [1.997, 5.915, 10.073], [0.58, 3.916, 4.712], [7.85, 1.351, 7.833], [2.392, 10.031, 5.974], [3.074, 8.97, 9.852], [2.609, 9.744, 2.534], [3.786, 4.19, 4.661], [5.072, 7.605, 5.298], [5.546, 6.564, 8.703], [0.204, 0.798, 3.532], [6.553, 4.432, 6.498], [0.355, 2.71, 10.155], [8.259, 6.126, 4.16]]}}, "structure_relaxed_by_dft": {"cubic_cell_side_angstrom": 10.898, "positions_angstrom": {"Al": [[0.102, 1.962, 6.936], [0.347, 10.483, 0.203], [1.66, 4.027, 7.672]], "In": [[7.996, 10.18, 5.002], [6.761, 9.805, 10.127], [0.023, 6.723, 6.98], [9.819, 5.244, 1.544], [8.104, 4.668, 9.623], [2.04, 6.932, 4.231], [5.116, 1.385, 4.072], [4.791, 3.638, 9.423], [10.099, 8.588, 2.829]], "O": [[6.771, 2.506, 3.114], [1.227, 2.528, 3.259], [6.982, 3.124, 8.105], [1.31, 8.308, 3.002], [8.759, 9.727, 6.951], [7.768, 5.228, 2.411], [9.094, 7.011, 5.818], [0.752, 5.87, 5.338], [4.969, 4.869, 7.668], [5.103, 2.66, 0.467], [0.81, 5.461, 8.424], [9.866, 4.036, 3.496], [3.765, 6.104, 5.053], [8.19, 4.231, 5.368], [9.78, 1.054, 7.821], [10.735, 9.768, 9.518], [7.324, 10.546, 1.163], [3.912, 2.912, 3.115], [7.787, 0.759, 9.826], [4.71, 10.288, 10.036], [4.721, 7.641, 7.273], [9.978, 10.134, 4.217], [3.217, 8.45, 1.059], [2.099, 4.894, 3.436], [6.27, 10.589, 3.837], [1.02, 0.407, 6.732], [4.059, 0.488, 5.894], [10.085, 9.119, 0.818], [9.61, 3.367, 9.329], [2.14, 10.608, 10.6], [4.059, 7.103, 9.998], [9.694, 7.696, 8.348], [2.275, 2.307, 0.36], [9.993, 6.577, 3.151], [6.451, 10.815, 7.822], [7.979, 8.328, 3.388], [6.704, 8.691, 5.827], [8.936, 6.247, 10.738], [0.914, 10.726, 1.898], [6.086, 8.168, 0.736], [2.842, 4.366, 9.103], [0.856, 8.691, 6.537], [5.337, 3.185, 5.434], [3.062, 5.332, 0.82], [10.363, 1.141, 0.123], [7.722, 1.347, 5.683], [4.069, 1.726, 9.069], [6.924, 8.13, 8.977], [7.422, 5.878, 7.833], [9.235, 1.377, 2.666], [1.21, 2.411, 8.41], [0.47, 3.972, 0.836], [3.324, 8.666, 4.893], [6.434, 6.053, 5.14], [7.908, 3.26, 0.589], [0.548, 6.53, 0.487], [10.378, 1.893, 5.114], [3.133, 9.834, 7.937], [1.991, 10.854, 4.178], [6.06, 5.185, 10.248], [1.553, 7.799, 9.399], [4.081, 0.168, 2.035], [0.051, 3.717, 6.66], [5.07, 5.28, 2.37], [5.012, 7.939, 3.153], [2.407, 3.656, 5.999]], "Sn": [[2.298, 3.642, 1.862], [4.56, 6.875, 1.273], [8.532, 2.607, 4.213], [7.931, 7.865, 7.23], [4.563, 0.307, 7.816], [6.449, 9.187, 2.425], [10.306, 7.723, 10.259], [6.327, 3.906, 1.713], [8.429, 1.326, 0.775], [3.805, 1.021, 0.168], [10.603, 10.0, 7.592], [1.995, 5.923, 10.082], [0.586, 3.931, 4.71], [7.851, 1.346, 7.839], [2.394, 10.042, 5.983], [3.082, 8.98, 9.857], [2.61, 9.754, 2.545], [3.798, 4.199, 4.668], [5.081, 7.619, 5.292], [5.542, 6.571, 8.701], [0.205, 0.803, 3.532], [6.566, 4.433, 6.508], [0.364, 2.724, 10.171], [8.272, 6.123, 4.168]]}}, "run_times": ["r²SCAN response to a field in our DFT code, 4 runs (97 to 102 atoms): 27 to 30 s each on one H100."]}